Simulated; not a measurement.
{"formula": "Sc2Au2Zn15", "space_group": "R-3m", "property": "orbital make-up of the electronic states", "method": {"name": "r²SCAN, with Löwdin's projections of the states", "program": "our DFT code", "known_error": "In our tests on 61 crystals, our DFT code and VASP agreed within 0.05 eV on a centre and 1 point on a share nine times in ten, but another choice of orbitals often changes a share by 10 to 60% of itself, and typically moves a centre by 0.1 eV, or by 0.3 for an early metal's d and 0.7 for a metal's p."}, "notes": ["Our DFT code projects the states on free atoms' orbitals, made orthogonal by Löwdin's method, and our own script averages over energy, so counts and shares are approximate.", "A shell's centre is the mean energy of the middle 80% of its filled states, over all its element's atoms, and its marks are the means around their 10% and 90% points. Its count includes its share of the bonds, so a formally empty shell has one too.", "In our tests against measurement (in arXiv:1505.05245 and arXiv:2007.11150), r²SCAN put the d states of Zn and Cd 1.6 to 3.2 eV too high.", "Energies are from the Fermi level, and states are counted down to −12 eV, or −17 for Sc 3d and Zn 3d. A shell may have gaps between its marks, so its centre is a mean and needn't be a level. Weight in a distant band can pull a mark far out, and the centre too.", "Densities of states are of both spins, and are converged to about 5%, except beside narrow peaks and in dips. Those at the Fermi level are averaged over about 0.1 eV, so beside a steep edge they take in its tail.", "The d shell of Sc is wide enough to take in part of the neighbours' states, so its weight in the filled states and at the Fermi level can be too high.", "These states are calculated without spin–orbit coupling, which would split Au 5d."], "caution": "Some of these results are doubtful; see the notes after them.", "values": {"filled_shells": {"Sc 3d": {"electrons_per_atom": 2.3, "centre_eV": -1.62, "lower_mark_eV": -5.7, "upper_mark_eV": -0.2}, "Au 5d": {"electrons_per_atom": 9.8, "centre_eV": -5.07, "lower_mark_eV": -6.9, "upper_mark_eV": -3.7}, "Zn 3d": {"electrons_per_atom": 10.0, "centre_eV": -7.8, "lower_mark_eV": -8.5, "upper_mark_eV": -7.2}}, "states_at_the_fermi_level_per_eV_per_atom": 0.34, "mean_states_per_eV_per_atom_in_ranges_from_the_fermi_level": {"−1.5 to 0 eV": 0.34, "−0.3 to 0 eV": 0.36, "0 to 0.3 eV": 0.29, "0 to 1.5 eV": 0.26}, "shares_at_the_fermi_level_percent": {"Sc 3d": 39, "Zn 3d": 2, "Au 5d": 2, "the rest": 58}, "states_at_the_fermi_level_per_eV_per_atom_of_its_element": {"Sc 3d": 1.24, "Au 5d": 0.054, "Zn 3d": 0.008}}, "structure": {"cell": {"a": 8.827, "c": 12.904}, "sites": [["Sc", "6c", 0, 0, 0.3404], ["Au", "6c", 0, 0, 0.1126], ["Zn", "9d", 0.5, 0, 0.5], ["Zn", "18f", 0.3018, 0, 0], ["Zn", "18h", 0.1599, 0.8401, 0.486]], "relaxed_in": "r²SCAN", "starting_structure": "a calculated one from the Alexandria database"}, "ground_state": {"method": "r²SCAN", "program": "our DFT code", "energy_above_hull_meV_per_atom": 11, "magnetic_order": "none"}, "notes_on_the_results": {"notes": ["Within 1.5 eV of the Fermi level the density of states, per eV and atom and averaged over about 0.1 eV, is highest (0.39) at −1.40 eV. Within 1.5 eV of the Fermi level it is lowest (0.22) at +0.55 eV.", "The rest of the states lies in shells that aren't named, such as most elements' outer s, or in no orbital, as between the atoms. At the Fermi level it is so large that the named shells are a poor description. Most metals' empty p shells aren't projected on, so their neighbours' counts and shares take in part of that weight."]}, "run_times": {"this_property": ["Our DFT code, r²SCAN single point with density of states (19 atoms, 6×6×6 k-mesh, 10×10×10 k-mesh for the density of states): 28 s on 16 vCPUs (AMD EPYC)."]}}